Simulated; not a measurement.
{"formula": "CsLiNd2S4", "space_group": "Cmcm", "property": "band gap", "method": {"name": "HSE06, without phonons or spin–orbit coupling", "program": "our DFT code", "known_error": "In our tests on six semiconductors with 4f electrons in the core, HSE06's gap was narrower than the measured one, mostly an edge of absorption, by 0.35 eV on average and by up to 0.6."}, "notes": ["HSE06's band edges were sought on its k-mesh, at points where the ground state's bands lie at or near their edges, and where its own levels pointed to a narrower gap. So a place that symmetry doesn't fix is usually taken from those bands, and is only rough.", "Real 4f levels can lie within the gap, and absorb light below it.", "Coordinates of k are in the reciprocal axes of the conventional cell.", "The remaining notes are on the crystal's structure and ground state.", "Nd is calculated as trivalent, with its 4f electrons held in the core, so their moment and levels are left out. Its PAW file is pslibrary's, regenerated with an added f projector that was set by agreement with VASP."], "structure": {"cell": {"a": 4.177, "b": 14.149, "c": 14.36}, "sites": [["Cs", "4c", 0, 0.1045, 0.25], ["Li", "4c", 0, 0.8275, 0.25], ["Nd", "8f", 0, 0.3659, 0.0592], ["S", "4a", 0, 0, 0], ["S", "4c", 0, 0.4116, 0.25], ["S", "8f", 0, 0.2583, 0.6061]], "relaxed_in": "r²SCAN+rVV10", "starting_structure": "a calculated one from the Alexandria database"}, "values": {"band_gap_eV": 2.66, "gap_type": "indirect", "valence_top_at": "near k = (0, 1, 0.39)", "conduction_bottom_at": "zone-boundary point k = (0, 1, 0)", "least_direct_gap_eV": 2.71, "least_direct_gap_at": "near k = (0, 1, 0.22)"}, "ground_state": {"method": "r²SCAN+rVV10", "program": "our DFT code", "energy_above_hull_meV_per_atom": 0, "band_gap_eV": 2.09, "magnetic_order_without_4f_moments": "none"}, "notes_on_the_results": {"notes": ["At their nearest, the two edges' k-points lie 0.17 Å⁻¹ apart."]}, "run_times": {"this_property": ["Our DFT code, HSE06 single point with band energies (16 atoms, 24 k-points, bands at 6 k-points): 6.8 min on 16 vCPUs (Intel Xeon)."]}}